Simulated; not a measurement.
{"formula": "Rb6Mn3Br14", "space_group": "P3", "property": "band gap", "method": {"name": "HSE06, without phonons or spin–orbit coupling", "program": "dft", "known_error": "In our tests on 44 magnetic insulators of 3d metals, HSE06 missed the measured gap, mostly an edge of absorption, by 0.7 eV on average, and was usually too wide."}, "notes": ["The least direct gap is taken within one spin.", "HSE06 can hold up moments and open a false gap in a compound that is really a metal, as many with one d electron or a mixed valence are.", "The remaining notes are on the crystal's structure and ground state.", "r²SCAN+U+rVV10 can choose the wrong magnetic order, or give one to a crystal that really has none."], "caution": "The crystal's structure or ground state is in some doubt; see the notes after the results.", "values": {"band_gap_eV": 0.62, "gap_type": "indirect", "valence_top_at": "Γ", "conduction_bottom_at": "L", "least_direct_gap_eV": 0.66, "least_direct_gap_at": "Γ", "sizes_of_the_largest_moments_within_atomic_spheres_μB": {"Mn": 4.41}}, "structure": {"cell": {"a": 11.912, "c": 6.764}, "sites": [["Rb", "3d", 0.0439, 0.4749, 0], ["Rb", "3d", 0.2878, 0.1992, 0.4997], ["Mn", "1a", 0, 0, 0.0722], ["Mn", "1b", "1/3", "2/3", 0.5767], ["Mn", "1c", "2/3", "1/3", 0.7412], ["Br", "1a", 0, 0, 0.7045], ["Br", "1b", "1/3", "2/3", 0.208], ["Br", "3d", 0.0686, 0.2237, 0.1975], ["Br", "3d", 0.1886, 0.7482, 0.7003], ["Br", "3d", 0.4691, 0.2593, 0.9535], ["Br", "3d", 0.5393, 0.1363, 0.5309]], "relaxed_in": "r²SCAN+U+rVV10 (U = 1.7 eV on Mn)", "starting_structure": "a calculated one from the Alexandria database"}, "ground_state": {"method": "r²SCAN+U+rVV10", "program": "dft", "energy_above_hull_meV_per_atom": 59, "band_gap_eV": 0.0, "magnetic_order": "ferromagnetic", "kind_of_order_is_decided_in_this_method": false}, "notes_on_the_results": {"notes": ["Both edges belong to the majority spin.", "The structure was relaxed as a metal's, since r²SCAN+U+rVV10 leaves it no gap.", "The remaining notes are on the crystal's structure and ground state.", "The magnetic order is undecided, since the lowest states are too close to rank with confidence.", "The Mn ions lie on a symmetry axis and, by a rough count from the net moment, may have their d level partly filled. Uniform strains that split it led to no clearly lower state, but no run started from a Jahn–Teller distortion that alternates from ion to ion. So r²SCAN+U+rVV10 could have missed a gap that needs such a distortion, or an order of the orbitals or charges.", "The ground state's Fermi level lies about 0.1 eV below a gap of about 2.3 eV, with 2 holes between them for every 23 atoms.", "The crystal comes out as a metal with its U, which suits insulators: a U favours moments, and an order of charges or orbitals that would open a gap can be missed."]}, "run_times": {"this_property": ["HSE06 single point with band energies, 3 runs (23 atoms, 18 k-points, bands at 3 k-points, spin-polarised): 4.1 to 6.8 min each on 32 vCPUs (Intel Xeon), summing to 18 min.", "PBEsol+U single point, 6 runs (23 atoms, 9 k-points, spin-polarised): 14 s to 1.9 min each on 4 vCPUs, summing to 4.3 min.", "PBEsol+U search for the lowest filling of the orbitals (23 atoms, 9 k-points, spin-polarised, light settings): 49 s on 4 vCPUs (AMD EPYC).", "Together these used 9.7 vCPU-hours."]}}